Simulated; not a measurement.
{"formula": "CaMn(PO4)2", "space_group": "P-3", "property": "relaxed structure and formation energy", "method": {"name": "r²SCAN+U (U = 1.7 eV on Mn)", "program": "dft", "known_error": "On oxides and halides with a U in our tests, it missed measured formation enthalpies by 0.03 eV per atom and volumes by 1% on average. Its competing phases and elements may have used any of our builds. Put on one zero, their energies agreed within 0.13 meV per atom in nine of ten, but about one magnetic run in fifty ended in another state."}, "notes": ["A learned potential took the relaxation's first steps, and DFT finished it. No distortion of lower symmetry was looked for, except any that an order of spins or orbitals brings, so the crystal may be unstable against one.", "The hull is built from a list of measured and predicted phases of these elements, in the same method. Most of those were relaxed by a learned potential and then loosely by DFT, which in a few left the potential's cell as it was.", "The energies of the metals with a U, and of O₂, F₂ and Cl₂, each have a shift that is fitted to measured formation enthalpies.", "A label such as O1 counts that element's sites, in the structure's order.", "The formation energy is relative to fcc Ca, Mn's fitted energy, black P (measured enthalpies usually start from red P or else from white P, which lies higher) and O₂'s fitted energy.", "In our tests on oxides, the gap in r²SCAN with a U missed measured ones by 0.5 eV on average, and was about as often too wide as too narrow.", "r²SCAN+U can choose the wrong magnetic order, or give one to a crystal that really has none."], "caution": "Some of these results are doubtful; see the notes after them.", "values": {"formation_energy_eV_per_atom": -2.546, "energy_above_hull_meV_per_atom": 45, "band_gap_eV": 2.16, "gap_is_direct": false, "least_direct_gap_eV": 2.23, "density_g_per_cm3": 3.53, "volume_Å3_per_atom": 11.16, "magnetic_order": "ferromagnetic", "kind_of_order_is_decided_in_this_method": false, "net_moment_μB_per_formula_unit": 3.0, "dimensions_of_bonding": 3, "is_polar": false, "nearest_neighbours_Å": {"P–O": 1.51, "Mn–O": 1.88, "Ca–O": 2.72}, "neighbours": {"Ca": "12 O (6 at 2.72 and 6 at 2.75 Å) [CaO₁₂ cuboctahedron]", "Mn": "6 O at 1.88 Å [MnO₆ octahedron, angles 86 to 94°]", "P": "4 O (1 at 1.51 and 3 at 1.55 Å)", "O1": "1 P at 1.51 Å and 3 Ca at 2.75 Å", "O2": "1 P at 1.55 Å, 1 Mn at 1.88 Å (P–O–Mn 137°) and 1 Ca at 2.72 Å"}, "shortest_distances_of_other_pairs_Å": {"Ca–Mn": 3.44}, "lowest_mixture_of_other_formulas": [{"formula": "MnPO4", "space_group": "P2_1/c", "share_of_atoms": 0.5, "formation_energy_eV_per_atom": -2.34, "structure_is_by_analogy": true}, {"formula": "Ca2P2O7", "space_group": "P4_1", "share_of_atoms": 0.458, "formation_energy_eV_per_atom": -3.098}, {"formula": "O2", "share_of_atoms": 0.042}], "energy_above_that_mixture_meV_per_atom": 43}, "structure": {"cell": {"a": 4.737, "c": 6.89}, "sites": [["Ca", "1a", 0, 0, 0], ["Mn", "1b", 0, 0, 0.5], ["P", "2d", "1/3", "2/3", 0.2615], ["O", "2d", "1/3", "2/3", 0.0428], ["O", "6g", 0.0513, 0.3343, 0.3316]], "relaxed_in": "r²SCAN+U (U = 1.7 eV on Mn)", "before_relaxation": {"source": "a calculated one from the Alexandria database", "space_group": "P-3", "cell": {"a": 4.836, "c": 6.988}, "sites": [["Ca", "1a", 0, 0, 0], ["Mn", "1b", 0, 0, 0.5], ["P", "2d", "1/3", "2/3", 0.2605], ["O", "2d", "1/3", "2/3", 0.0426], ["O", "6g", 0.0584, 0.3351, 0.3283]]}}, "notes_on_the_results": {"notes": ["Through its 12 O, Ca shares faces with 2 Mn, and edges with 6 Ca and 6 P. Through its 6 O, Mn shares faces with 2 Ca, and corners with 6 P. Through its 4 O, P shares edges with 3 Ca, and corners with 3 Mn.", "The crystal lies 45 meV per atom above another structure of this formula, one from OQMD in space group C2/m. That structure has a formation energy of −2.591 eV per atom and 11.6 Å³ per atom, and is listed with 12 atoms in its primitive cell. On its own mesh of k-points, that structure's gap is 1.6 eV in r²SCAN+U (a full calculation may find another magnetic order, and a gap that differs by about 1 eV).", "The magnetic order is undecided, since the lowest states are too close to rank with confidence.", "The gap depends on the order: in r²SCAN+U and on the same k-points, another state, with opposed spins and no net moment, has a gap that is 0.06 eV wider.", "Occupations of the d shells' natural orbitals, out of 1 for each spin, with U = 1.7 eV on Mn: Mn, majority 0.99 × 3, 0.46 × 2 and minority 0.31 × 2, 0.14, 0.11 × 2.", "The band gap is indirect, from a point near k = (0.33, 0.33, 0.21) to a point near k = (0.2, 0.08, 0.37). Both edges of the gap belong to the majority spin. The least direct gap within one spin lies at a point near k = (0.3, 0.32, 0.17). Here k is in the reciprocal axes of the conventional cell."]}, "run_times": {"relaxation_and_ground_state": ["The learned potential PET-OMat, first guess at the structure, which DFT may not use (12 atoms): 10 s on 4 vCPUs (AMD EPYC).", "r²SCAN+U single point, 7 runs: from 7 s (12 atoms, 81 k-points, light settings) to 12 s (12 atoms, 81 k-points, spin-polarised) on 4 vCPUs (AMD EPYC), summing to 65 s.", "r²SCAN+U single point, 5 runs (spin-polarised): from 7 s (24 atoms, 48 k-points, light settings) to 17 s (48 atoms, 36 k-points, light settings) on 16 vCPUs (AMD EPYC), summing to 54 s.", "r²SCAN+U relaxation (12 atoms, 81 k-points, spin-polarised, 8 steps): 11 s on 16 vCPUs (AMD EPYC).", "r²SCAN+U single point with band energies, 3 runs (12 atoms, 384 k-points, spin-polarised): from 7 s (bands at 23 k-points) to 13 s (bands at 37 k-points) on 16 vCPUs (AMD EPYC), summing to 33 s.", "Together these used 31 vCPU-minutes."]}}